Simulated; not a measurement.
{"formula": "Ba3GaSb3", "space_group": "Pnma", "property": "electric field gradients and quadrupole couplings", "method": {"name": "r²SCAN+rVV10", "program": "dft", "known_error": "In our tests on 74 crystals, 83 quadrupole couplings of various elements lay typically 10% from the measured ones, and within 25% four times in five, though small ones can be far off."}, "notes": ["The gradients are for atoms at rest. Vzz is the tensor's principal value of largest size. A coupling is the size of eQVzz/h, for the isotope's tabulated quadrupole moment Q (Stone, IAEA, INDC(NDS)-0833, 2021). A site's number counts its element's sites in the structure's order.", "Spin–orbit coupling is left out, which can move the gradients at and beside Sb. In our tests it moved some heavy elements' by next to nothing, and Bi's in Bi₂Se₃ by over half.", "The remaining notes are on the crystal's structure and ground state.", "Without spin–orbit coupling, a narrow gap in r²SCAN+rVV10 of a compound of Sb, Te, Hg or Tl can be too wide as well as too narrow.", "With spin–orbit coupling a gap in r²SCAN+rVV10 is usually too narrow, so it needn't be nearer the real one than the gap without."], "caution": "Some of these results are doubtful; see the notes after them.", "values": {"sites": {"Ba1": {"Vzz_1e21_V_per_m2": -5.27, "asymmetry": 0.47, "isotope": "137Ba", "quadrupole_coupling_size_MHz": 30.1, "highest_NQR_line_MHz": 15.6}, "Ba2": {"Vzz_1e21_V_per_m2": -4.8, "asymmetry": 0.57, "isotope": "137Ba", "quadrupole_coupling_size_MHz": 27.4, "highest_NQR_line_MHz": 14.4}, "Ba3": {"Vzz_1e21_V_per_m2": 4.85, "asymmetry": 0.55, "isotope": "137Ba", "quadrupole_coupling_size_MHz": 27.7, "highest_NQR_line_MHz": 14.5}, "Ba4": {"Vzz_1e21_V_per_m2": 4.21, "asymmetry": 0.51, "isotope": "137Ba", "quadrupole_coupling_size_MHz": 24.0, "highest_NQR_line_MHz": 12.5}, "Ga": {"Vzz_1e21_V_per_m2": -1.96, "asymmetry": 0.88, "isotope": "69Ga", "quadrupole_coupling_size_MHz": 8.09, "highest_NQR_line_MHz": 4.54}, "Sb1": {"Vzz_1e21_V_per_m2": -24.2, "asymmetry": 0.5, "Vzz_axis": "at 89° to its shortest bond (to Ga)", "isotope": "121Sb", "quadrupole_coupling_size_MHz": 318, "highest_NQR_line_MHz": 91.3}, "Sb2": {"Vzz_1e21_V_per_m2": -25.0, "asymmetry": 0.5, "Vzz_axis": "at 89° to its shortest bond (to Ga)", "isotope": "121Sb", "quadrupole_coupling_size_MHz": 328, "highest_NQR_line_MHz": 94.1}, "Sb3": {"Vzz_1e21_V_per_m2": 28.1, "asymmetry": 0.13, "Vzz_axis": "towards a neighbouring Ga", "isotope": "121Sb", "quadrupole_coupling_size_MHz": 369, "highest_NQR_line_MHz": 110}, "Sb4": {"Vzz_1e21_V_per_m2": 26.9, "asymmetry": 0.07, "Vzz_axis": "towards a neighbouring Ga", "isotope": "121Sb", "quadrupole_coupling_size_MHz": 353, "highest_NQR_line_MHz": 106}}}, "structure": {"cell": {"a": 14.139, "b": 21.175, "c": 7.158}, "sites": [["Ba", "4c", 0.0165, 0.25, 0.176], ["Ba", "4c", 0.2346, 0.25, 0.6995], ["Ba", "8d", 0.0094, 0.0768, 0.7708], ["Ba", "8d", 0.2378, 0.0768, 0.3048], ["Ga", "8d", 0.1264, 0.6634, 0.5153], ["Sb", "4c", 0.2681, 0.25, 0.209], ["Sb", "4c", 0.4809, 0.25, 0.8195], ["Sb", "8d", 0.0126, 0.5897, 0.7304], ["Sb", "8d", 0.241, 0.5898, 0.3014]], "relaxed_in": "r²SCAN+rVV10", "starting_structure": "a calculated one from the Materials Project"}, "ground_state": {"method": "r²SCAN+rVV10", "program": "dft", "energy_above_hull_meV_per_atom": 0, "magnetic_order": "none"}, "notes_on_the_results": {"notes": ["By Löwdin's projections, Sb2's p orbital along the axis of Vzz holds 1.45 electrons, and the two across it 1.15 each on average; Sb3's p orbital along the axis of Vzz holds 1.06 electrons, and the two across it 1.41 each on average; Sb4's p orbital along the axis of Vzz holds 1.07 electrons, and the two across it 1.40 each on average. These counts move charge from anions to cations, so they compare only between sites with like neighbours, and to about 0.03 electron. In our tests such counts followed large changes of a gradient, but not always those of about 10%.", "Where the asymmetry is near 1, Vzz's sign and axis say little.", "The remaining notes are on the crystal's structure and ground state.", "The ground state's band edges weren't searched for again with spin–orbit coupling, so its gap with that may be too wide."]}, "run_times": {"this_property": ["r²SCAN+rVV10 single point with electric field gradients (56 atoms, 30 k-points): 95 s on 16 vCPUs (AMD EPYC).", "r²SCAN+rVV10 single point (56 atoms, 30 k-points): 3.9 min on 16 vCPUs (AMD EPYC).", "Together these used 87 vCPU-minutes."]}}